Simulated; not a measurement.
{"formula": "Ca3In4Ge2", "space_group": "P-62m", "property": "Bader charges", "method": {"name": "r²SCAN, with Bader's analysis of the density", "program": "our DFT code", "known_error": "In our tests on over 100 crystals, our DFT code's and VASP's mean charges of an element differed by 0.01 e in the median, and by about 0.3 e at most, in perchlorates, where our DFT code's match a calculation with all the electrons."}, "notes": ["Sites are numbered by element in the order of the structure's list, and are given only where an element's atoms differ by 0.05 e or more.", "A Bader charge is not an oxidation state: in a salt it's usually smaller, and in an alloy it also counts how the atoms share the space.", "Our own script averages the atoms' charges, and gives any maximum of the density on a bond between two like atoms of a non-metal or metalloid to those atoms.", "Electrons between the atoms, as in an electride, count as an atom's unless the density has a maximum there."], "structure": {"cell": {"a": 7.617, "c": 4.527}, "sites": [["Ca", "3f", 0.4173, 0, 0], ["In", "1a", 0, 0, 0], ["In", "3g", 0.7365, 0, 0.5], ["Ge", "2d", "1/3", "2/3", 0.5]], "relaxed_in": "r²SCAN", "starting_structure": "a calculated one from the Alexandria database"}, "values": {"mean_charges_e": {"Ca": 1.37, "In": -0.33, "Ge": -1.4}, "charges_of_unlike_sites_e": {"In1": -0.56, "In2": -0.25}, "mean_basin_volumes_Å3": {"Ca": 15.2, "In": 28.6, "Ge": 33.7}}, "ground_state": {"method": "r²SCAN", "program": "our DFT code", "energy_above_hull_meV_per_atom": 42, "magnetic_order": "none"}, "run_times": {"this_property": ["Our DFT code, r²SCAN single point with Bader charges (9 atoms, 539 k-points): 28 s on 4 vCPUs (AMD EPYC)."]}}